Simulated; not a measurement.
{"formula": "Y5Ru2Au", "space_group": "I4/mcm", "property": "electric field gradients and quadrupole couplings", "method": {"name": "r²SCAN", "program": "dft", "known_error": "These runs use's own PAW data, which differ from the ground state's."}, "notes": ["The gradients are for atoms at rest. Vzz is the tensor's principal value of largest size. A coupling is the size of eQVzz/h, for the isotope's tabulated quadrupole moment Q (Stone, IAEA, INDC(NDS)-0833, 2021). A site's number counts its element's sites in the structure's order.", "Spin–orbit coupling is left out, which can move the gradients at and beside Au. In our tests it moved some heavy elements' by next to nothing, and Bi's in Bi₂Se₃ by over half."], "caution": "Some of these results are doubtful; see the notes after them.", "values": {"sites": {"Y1": {"Vzz_1e21_V_per_m2": 6.4, "asymmetry": 0.0}, "Y2": {"Vzz_1e21_V_per_m2": 1.89, "asymmetry": 0.17}, "Ru": {"Vzz_1e21_V_per_m2": -6.49, "asymmetry": 0.23, "isotope": "101Ru", "quadrupole_coupling_size_MHz": 72.1, "highest_NQR_line_MHz": 21.4}, "Au": {"Vzz_1e21_V_per_m2": -6.51, "asymmetry": 0.0, "Vzz_axis": "along c (towards a neighbouring Y)", "isotope": "197Au", "quadrupole_coupling_size_MHz": 86.1, "highest_NQR_line_MHz": 43.1}}}, "structure": {"cell": {"a": 7.582, "c": 13.499}, "sites": [["Y", "4c", 0, 0, 0], ["Y", "16l", 0.1657, 0.6657, 0.1364], ["Ru", "8h", 0.3636, 0.8636, 0], ["Au", "4a", 0, 0, 0.25]], "relaxed_in": "r²SCAN", "starting_structure": "a calculated one from the Alexandria database"}, "ground_state": {"method": "r²SCAN", "program": "dft", "energy_above_hull_meV_per_atom": 11, "magnetic_order": "none"}, "notes_on_the_results": {"notes": ["At Au, a coarser mesh of k-points changes the gradient by 6%.", "By Löwdin's projections in the DFT code, Au's d orbitals hold 9.60 electrons, and dxy + dx²−y² − (dxz + dyz)/2 − dz² is 0.00, with z along the axis of Vzz. These counts move charge from anions to cations, so they compare only between sites with like neighbours, and to about 0.03 electron. A positive imbalance makes Vzz more positive, but uneven p orbitals, which aren't counted, often outweigh it.", "The gradient at Au is less sure than the known error says. Those of linear gold(I) were 11 to 38% too small, and those of square-planar gold(III) up to 1.9 mm/s off, most of all where the measured one is near zero.", "At Y1, Y2 and Ru, a coarser mesh of k-points may change the gradient by up to a quarter, or by 0.04 × 10²¹ V/m² where it is small."]}, "run_times": {"this_property": ["r²SCAN single point with electric field gradients (16 atoms, 600 k-points): 2.5 min on 4 vCPUs (Intel Xeon).", "r²SCAN single point with electric field gradients on a coarser k-mesh as a check (16 atoms, 245 k-points): 48 s on 4 vCPUs (Intel Xeon).", "r²SCAN single point (16 atoms, 245 k-points): 60 s on 4 vCPUs (Intel Xeon).", "Together these used 17 vCPU-minutes."]}}